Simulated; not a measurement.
{"material": "amorphous SiO₂/largely crystalline HfO₂ with an oxide layer of 75% Ba and 25% Ag", "family": "dipole layers between amorphous silica and largely crystalline hafnia", "design": {"dopant": "Ba", "codopant": "Ag", "share": 25}, "added_cations_1e14_per_cm2": {"Ag": 1.81, "Ba": 5.44}, "method": "Learned potentials made this structure. NEP89 quenched the two films, and PET-MAD relaxed them, and then, with every mass set to 25 u, melted the middle of the stack at 5000 K, held it at 3200 K for 4.5 ps, cooled it to 1400 K in 9 ps and then to 100 K, and relaxed it. r²SCAN at 500 eV (PAW, Γ point, dipole correction) then relaxed it for up to 12 steps, towards 0.12 eV/Å. Atoms tagged 0 stayed where the potentials put them, and those tagged 2 moved as one body. The undoped stacks' and crystalline oxides' values were calculated beforehand in the DFT code, with the same PAW files. A threshold shift is the vacuum step of a blank, which is the same stack with a layer of HfO₂, less this stack's.", "check_against_measurements": "This method missed its check: for six elements, differences between mean shifts were 0.32 V off, where 0.25 was allowed and predicting no change gives 0.44. That supports a large change's direction, and not its size. The other quantities are unchecked. No measured shift was compared for Ag. No measured shift was compared for Ba.", "limits": "There is no silicon channel, gate metal or fixed charge, and the layer was put at the interface by hand. The potentials have no explicit long-range electrostatics. PET-MAD's energies favour large dipoles more than r²SCAN's do, so it probably exaggerates differences between layers. The slab's free faces can set its gap. The melt's height is fixed by an assumed volume for each oxide, which the added thickness mostly repeats.", "note": "This is one small glass. Its step scatters from glass to glass by 0.6 to 1.2 V, depending on the layer, so only the mean of many is a prediction. A state's shares are as the DFT code divides it among the atoms, and another division would give other shares.", "zero_of_the_shifts": "The blank only adds HfO₂ to HfO₂, which should shift nothing, yet its vacuum step lies 0.26 ± 0.05 V from that of the stack with no layer, for an unknown cause. So the zero of these shifts is unsure by about that much, and those from the blank were mostly more negative than the measured ones.", "threshold_shift_of_all_cells_V": {"mean": -1.365, "standard_error": 0.095, "cells": 126, "mean_from_the_stack_with_no_layer": -1.102}, "r2SCAN": {"vacuum_step_hafnia_less_silica_eV": 0.355, "slab_gap_eV": 2.001, "highest_filled_state_shares": {"O": 0.95, "Si": 0.0, "Hf": 0.03, "Ba": 0.02, "Ag": 0.0}, "lowest_empty_state_shares": {"O": 0.35, "Si": 0.03, "Hf": 0.01, "Ba": 0.05, "Ag": 0.55}, "threshold_shift_V": -2.0, "largest_force_left_eV_per_angstrom": 0.104, "dopants": {"Ag": {"effective_coordination_number": 2.12, "oxygen_bond_angstrom": 2.156, "share_of_its_oxygens_on_Si": 0.75, "share_of_its_oxygens_on_Hf": 0.25}, "Ba": {"effective_coordination_number": 5.42, "oxygen_bond_angstrom": 2.68, "share_of_its_oxygens_on_Si": 0.44, "share_of_its_oxygens_on_Hf": 0.56}}, "Si_O_Si_bridges": 44, "oxygens_on_one_Si": 9, "O_O_bonds": 0}, "structure_from_the_learned_potentials": {"cell_angstrom": [10.5, 10.5, 29.0], "elements": "O Si Si O O Si Si O O Si O O Si O O O O O Si O O O O O O O O O Si O O Si O O O Si Si O O O Si O O O Si O O Si O O Si Si Si O Si O O O O Si O O Si Si Si O Si Si O O O O O O Hf O Hf Hf O O O O Hf Hf O Hf O O O O O O Hf Hf O O Hf Hf O O Hf O O Hf Hf O O O O Hf Hf O O Hf O O Hf O O O O O Hf O O Hf O Hf O Hf O O O O Hf O O O Hf O O O O Hf O Ba Ag Ba O O Ba O Ba O Ag O Ba O Ba", "tags": "011101000001011010001111010101010000000011110111101000111001010111011001112211222121221112221211221122122221111211211122121212111222221211221121111111111111111", "positions_angstrom": [[0.079, 10.281, 7.482], [5.724, 2.169, 11.019], [7.563, 5.938, 10.69], [8.427, 4.947, 11.618], [1.404, 2.57, 7.278], [7.153, 3.717, 8.812], [5.028, 10.358, 6.846], [2.867, 2.865, 5.168], [10.083, 4.404, 7.502], [9.795, 4.608, 5.89], [2.537, 8.238, 8.25], [6.013, 6.059, 11.23], [1.362, 2.436, 5.657], [8.623, 1.592, 13.731], [3.642, 9.458, 10.933], [9.0, 10.304, 5.323], [8.216, 7.436, 10.823], [5.268, 10.115, 8.425], [1.043, 3.939, 8.078], [8.203, 4.44, 5.539], [8.455, 9.435, 9.228], [7.364, 5.323, 9.145], [1.547, 5.848, 12.786], [0.566, 9.213, 9.691], [4.459, 1.349, 6.543], [3.152, 10.445, 16.208], [0.972, 0.906, 5.266], [5.072, 7.971, 9.616], [0.024, 10.211, 5.844], [9.642, 2.326, 11.629], [4.045, 9.175, 6.313], [4.356, 10.171, 15.102], [6.815, 3.069, 7.322], [0.403, 8.743, 5.323], [2.076, 5.134, 7.683], [9.358, 0.05, 8.534], [3.682, 5.298, 7.905], [0.218, 3.483, 5.13], [10.279, 6.094, 5.44], [7.656, 1.917, 5.203], [4.723, 6.628, 10.384], [8.81, 10.039, 11.794], [4.919, 0.898, 10.46], [3.648, 9.975, 13.613], [0.621, 7.326, 6.063], [4.121, 5.436, 9.437], [1.787, 0.53, 12.067], [5.106, 9.655, 10.069], [6.477, 9.489, 10.964], [2.228, 7.192, 5.853], [2.731, 9.718, 12.295], [4.264, 2.882, 6.014], [7.805, 0.562, 6.068], [8.265, 0.832, 7.613], [8.534, 1.068, 12.22], [6.004, 3.177, 9.779], [8.568, 3.119, 9.297], [6.435, 10.212, 6.064], [4.238, 3.925, 7.271], [1.983, 6.933, 11.704], [4.31, 6.599, 7.151], [1.351, 6.787, 10.182], [3.308, 7.849, 6.862], [9.855, 2.605, 10.021], [1.069, 7.904, 8.987], [10.096, 1.106, 9.52], [7.058, 3.302, 5.751], [7.998, 9.041, 10.723], [3.62, 6.744, 11.568], [5.545, 3.432, 5.134], [0.199, 7.421, 7.648], [7.195, 1.704, 11.583], [9.702, 7.352, 20.14], [9.974, 2.252, 17.915], [4.157, 3.737, 22.344], [0.275, 3.74, 23.819], [5.521, 8.897, 19.832], [4.953, 7.321, 16.705], [5.572, 5.492, 21.862], [3.042, 5.487, 22.056], [2.716, 0.236, 23.867], [6.584, 0.015, 19.483], [6.82, 1.986, 23.445], [8.367, 6.954, 18.357], [8.294, 5.487, 22.057], [6.821, 8.986, 23.445], [1.304, 0.542, 18.654], [3.613, 6.52, 15.54], [6.914, 7.064, 16.941], [7.966, 7.236, 23.869], [5.526, 3.74, 23.817], [5.569, 1.99, 21.859], [3.542, 3.666, 17.716], [1.572, 8.985, 23.446], [9.603, 5.494, 17.683], [6.836, 7.451, 19.694], [1.571, 5.486, 23.447], [4.158, 7.237, 22.346], [5.201, 8.848, 15.429], [2.122, 3.835, 16.4], [1.571, 1.986, 23.445], [0.275, 0.24, 23.818], [1.885, 8.594, 18.873], [9.408, 3.737, 22.345], [9.407, 7.239, 22.345], [0.274, 7.242, 23.821], [0.32, 1.991, 21.861], [9.599, 3.62, 20.128], [9.721, 0.335, 20.215], [8.591, 3.728, 18.271], [5.554, 5.609, 19.753], [3.044, 8.986, 22.057], [4.905, 3.708, 16.137], [8.659, 3.703, 13.194], [7.966, 0.236, 23.868], [4.687, 3.748, 20.121], [5.51, 1.789, 19.718], [7.098, 2.497, 18.919], [2.716, 7.234, 23.869], [3.043, 1.989, 22.056], [10.178, 4.064, 14.275], [8.293, 8.988, 22.057], [3.061, 10.265, 18.272], [2.717, 3.736, 23.87], [5.426, 0.915, 15.055], [9.407, 0.238, 22.344], [4.093, 0.082, 20.172], [6.304, 2.697, 15.357], [7.313, 5.154, 18.966], [4.156, 0.238, 22.344], [5.524, 0.241, 23.818], [0.322, 5.492, 21.862], [8.293, 1.988, 22.055], [5.524, 7.24, 23.82], [0.094, 9.132, 19.553], [0.321, 8.99, 21.861], [4.307, 5.585, 18.135], [4.53, 8.769, 18.067], [6.822, 5.486, 23.446], [5.572, 8.99, 21.862], [4.297, 7.182, 20.316], [9.412, 8.723, 17.96], [7.967, 3.736, 23.869], [0.48, 2.144, 19.661], [4.181, 1.734, 18.154], [4.545, 5.235, 13.615], [3.224, 1.937, 12.369], [8.027, 0.325, 17.536], [7.88, 2.83, 16.456], [6.92, 4.026, 14.002], [0.702, 1.963, 15.713], [4.945, 2.992, 12.179], [1.497, 5.912, 19.63], [1.991, 3.38, 19.17], [1.231, 3.75, 12.446], [1.798, 8.391, 12.417], [1.067, 5.986, 15.488], [0.732, 3.452, 9.632], [2.225, 0.519, 9.245]]}, "structure_after_r2SCAN": {"cell_angstrom": [10.5, 10.5, 29.0], "elements": "O Si Si O O Si Si O O Si O O Si O O O O O Si O O O O O O O O O Si O O Si O O O Si Si O O O Si O O O Si O O Si O O Si Si Si O Si O O O O Si O O Si Si Si O Si Si O O O O O O Hf O Hf Hf O O O O Hf Hf O Hf O O O O O O Hf Hf O O Hf Hf O O Hf O O Hf Hf O O O O Hf Hf O O Hf O O Hf O O O O O Hf O O Hf O Hf O Hf O O O O Hf O O O Hf O O O O Hf O Ba Ag Ba O O Ba O Ba O Ag O Ba O Ba", "tags": "011101000001011010001111010101010000000011110111101000111001010111011001112211222121221112221211221122122221111211211122121212111222221211221121111111111111111", "positions_angstrom": [[0.079, 10.281, 7.482], [5.731, 2.094, 10.985], [7.546, 5.913, 10.67], [8.418, 4.913, 11.572], [1.404, 2.57, 7.278], [7.131, 3.698, 8.822], [5.028, 10.358, 6.846], [2.867, 2.865, 5.168], [10.083, 4.404, 7.502], [9.795, 4.608, 5.89], [2.537, 8.238, 8.25], [5.999, 6.041, 11.22], [1.362, 2.436, 5.657], [8.507, 1.553, 13.67], [3.579, 9.402, 10.834], [9.0, 10.304, 5.323], [8.201, 7.408, 10.78], [5.268, 10.115, 8.425], [1.043, 3.939, 8.078], [8.203, 4.44, 5.539], [8.442, 9.436, 9.214], [7.323, 5.306, 9.125], [1.466, 5.754, 12.694], [0.55, 9.217, 9.674], [4.459, 1.349, 6.543], [3.06, 10.216, 16.022], [0.972, 0.906, 5.266], [5.061, 7.933, 9.585], [0.024, 10.211, 5.844], [9.638, 2.292, 11.616], [4.045, 9.175, 6.313], [4.322, 9.977, 14.987], [6.815, 3.069, 7.322], [0.403, 8.743, 5.323], [2.076, 5.134, 7.683], [9.358, 0.05, 8.534], [3.682, 5.298, 7.905], [0.218, 3.483, 5.13], [10.279, 6.094, 5.44], [7.656, 1.917, 5.203], [4.706, 6.606, 10.381], [8.802, 9.986, 11.78], [4.874, 0.845, 10.456], [3.654, 9.854, 13.468], [0.621, 7.326, 6.063], [4.123, 5.404, 9.433], [1.76, 0.465, 11.997], [5.078, 9.609, 10.048], [6.452, 9.44, 10.941], [2.228, 7.192, 5.853], [2.677, 9.628, 12.208], [4.264, 2.882, 6.014], [7.805, 0.562, 6.068], [8.265, 0.832, 7.613], [8.524, 1.027, 12.162], [5.96, 3.137, 9.758], [8.554, 3.115, 9.294], [6.435, 10.212, 6.064], [4.238, 3.925, 7.271], [1.933, 6.859, 11.66], [4.31, 6.599, 7.151], [1.325, 6.754, 10.125], [3.308, 7.849, 6.862], [9.845, 2.609, 10.018], [1.065, 7.909, 8.978], [10.091, 1.116, 9.501], [7.058, 3.302, 5.751], [7.98, 9.013, 10.701], [3.579, 6.715, 11.535], [5.545, 3.432, 5.134], [0.199, 7.421, 7.648], [7.226, 1.609, 11.414], [9.534, 7.077, 19.92], [9.802, 1.977, 17.736], [3.995, 3.452, 22.145], [0.113, 3.454, 23.62], [5.36, 8.634, 19.643], [4.882, 7.101, 16.554], [5.41, 5.206, 21.662], [2.88, 5.201, 21.857], [2.555, -0.05, 23.668], [6.418, -0.249, 19.268], [6.658, 1.7, 23.246], [8.23, 6.69, 18.136], [8.132, 5.202, 21.858], [6.659, 8.7, 23.246], [1.141, 0.285, 18.379], [3.506, 6.381, 15.389], [6.841, 6.778, 16.657], [7.804, 6.95, 23.669], [5.364, 3.454, 23.618], [5.408, 1.704, 21.66], [3.461, 3.429, 17.585], [1.41, 8.699, 23.247], [9.501, 5.235, 17.509], [6.67, 7.209, 19.419], [1.409, 5.2, 23.248], [3.996, 6.952, 22.147], [5.155, 8.643, 15.277], [2.029, 3.685, 16.293], [1.409, 1.701, 23.246], [0.113, -0.046, 23.619], [1.734, 8.324, 18.666], [9.246, 3.451, 22.146], [9.245, 6.953, 22.146], [0.113, 6.956, 23.622], [0.158, 1.705, 21.662], [9.482, 3.351, 19.938], [9.584, 0.052, 20.002], [8.452, 3.481, 18.117], [5.422, 5.354, 19.571], [2.882, 8.7, 21.858], [4.778, 3.471, 15.935], [8.638, 3.672, 13.165], [7.805, -0.05, 23.668], [4.522, 3.486, 19.875], [5.37, 1.519, 19.524], [6.962, 2.248, 18.762], [2.554, 6.948, 23.67], [2.881, 1.703, 21.856], [10.163, 3.973, 14.238], [8.131, 8.702, 21.858], [2.914, 10.008, 18.097], [2.555, 3.45, 23.671], [5.389, 0.717, 14.951], [9.245, -0.048, 22.144], [3.918, -0.19, 19.969], [6.217, 2.541, 15.143], [7.192, 4.914, 18.786], [3.994, -0.048, 22.145], [5.363, -0.044, 23.618], [0.16, 5.206, 21.663], [8.131, 1.702, 21.856], [5.362, 6.955, 23.621], [-0.062, 8.843, 19.345], [0.16, 8.705, 21.662], [4.239, 5.349, 17.92], [4.385, 8.534, 17.874], [6.66, 5.2, 23.247], [5.41, 8.704, 21.663], [4.156, 6.91, 20.113], [9.272, 8.459, 17.736], [7.805, 3.45, 23.67], [0.323, 1.841, 19.479], [4.058, 1.472, 17.952], [4.506, 5.143, 13.547], [3.264, 1.806, 12.41], [7.87, 0.088, 17.324], [7.722, 2.641, 16.305], [6.901, 4.01, 13.93], [0.68, 1.732, 15.686], [5.013, 2.845, 12.228], [1.277, 5.575, 19.436], [1.847, 3.061, 18.974], [1.325, 3.599, 12.645], [1.725, 8.324, 12.343], [0.974, 5.89, 15.474], [0.724, 3.451, 9.624], [2.211, 0.562, 9.274]]}, "run_times": ["melt and quench of 2 cells with the learned potential PET-MAD, 64 runs (159 atoms): 2,078 to 5,082 s each on 4 vCPUs (AMD EPYC, Intel Xeon).", "r²SCAN relaxation, 126 runs (159 atoms): 127 to 819 s each on 16 vCPUs (AMD EPYC, Intel Xeon).", "HSE06 single point, 4 runs (159 atoms): 568 to 1,014 s each on 16 vCPUs (AMD EPYC, Intel Xeon)."]}